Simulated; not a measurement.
{"formula": "SiC", "crystal": "4H-SiC", "space_group": "P6_3mc", "property": "how much a point defect lowers the lattice thermal conductivity", "of": {"defect": "K on Si's site", "site": "2a (0, 0, 0)", "charge": 1, "unpaired_electrons": 2, "guest's_distance_from_that_site_in_r²SCAN_Å": 0.01, "masses_amu": {"K": 39.1, "Si": 28.1}, "1e20_per_cm3_as_percent_of_the_atoms": 0.1}, "series": ["Defects on Si's site in 4H-SiC, at a charge of +1, as scatterers of heat", "K on Si's site in 4H-SiC, at each charge, as a scatterer of heat", "K on Si's site in different crystals, at a charge of +1, as a scatterer of heat"], "method": {"programs": "VASP 6.6.1 for the forces, phono3py 4.13 for three-phonon scattering and the Boltzmann equation, FourPhonon 1.3 for four-phonon scattering, and our own scripts for the sum over the three lowest branches, isotope scattering (by Tamura's formula), relaxations, force constants and T-matrix", "steps": ["The defect's spin and starting structure were taken from a separate search of ours in VASP, among several structures. By that search's energies in r²SCAN, set against HSE06's band edges, this is its stable charge for Fermi levels from 0 to 1.27 eV above the valence-band top, in a gap of 3.14 eV.", "It was relaxed in r²SCAN in supercells of 72 and 256 sites, and from r²SCAN's structure in HSE06 and in PBEsol in 72, each at that method's own lattice constants, in a uniform background charge, with its spin held. Since one k-point can distort a defect in the small supercell, r²SCAN relaxed it there with 3 symmetric ones, and the force that one alone then leaves was taken out of the other two methods' relaxations. Its distances and stretching constants are given for the large supercell in r²SCAN, and for the small one in the other two. ", "In each of those, force constants were calculated for the guest and its first neighbours, and for any far-moved or spin-bearing atoms and their neighbours, by moves of ±0.02 Å, with symmetry used for equivalent atoms. In r²SCAN's small supercell that was done for the nearest 18 atoms, out to about the second neighbours, and every method takes the outer ones' part from there. HSE06 and PBEsol take the change from the small supercell to the large one from r²SCAN. Further out, to about 8 Å, the change in the force constants comes from the defect's strain and the pure crystal's third-order constants.", "Each phonon's rate of scattering is the T-matrix's, which holds to all orders for one defect in an endless crystal (after Mingo and others, 2010). It's averaged over the defect's orientations, multiplied by the concentration, and added to the phonon's other rates. A rate that is given for a frequency is a weighted mean over the phonons within about 12% of it, each scaled to it as the fourth power (or within about 20% and as the square, for the pure crystal's). So near a sharp resonance it can be far from the rate at that very frequency. Mass and bonds interfere, so their separate parts don't add up to the whole. A resonance here is a frequency at which one scattering channel's phase shift rises through an odd multiple of π/2, where that channel scatters as strongly as it can. It may be sharp or very broad, and is counted only if the shift goes on by at least 0.1π before it falls back. The shifts are found with the crystal's spectrum smoothed over about 0.2% of its highest frequency, so a resonance that needs a sharper feature of that spectrum, such as a flat band's edge, isn't counted. In 200 tests on coarser grids of frequencies and wavevectors, 96% gave the same result within 3%. In the others the lowest resonance moved by up to 60%, or was found on only one grid.", "The pure crystal was relaxed in each method, at 0 K and with no thermal expansion. HSE06's was relaxed in r²SCAN with the hybrid's change in the forces and stress added, as found in a supercell of 72 atoms.", "Its harmonic force constants come from moving each atom by ±0.02 Å, in r²SCAN in a supercell of 256 atoms. HSE06's and PBEsol's are those, plus the method's own difference from r²SCAN in 72 atoms. Each supercell has one k-point, away from Γ, and a cutoff of 420 eV. The dipoles' long-range part has VASP's Born charges in PBEsol, and the electronic permittivity in r²SCAN from our DFT code. It's multiplied by 1.02 in HSE06 and 0.92 in PBEsol, as fitted to their distant force constants.", "Its third- and fourth-order constants were fitted to the forces in small, randomly shaken supercells, in r²SCAN and in PBEsol. HSE06 has no fit of its own. It takes r²SCAN's, with the third order multiplied by 1.03, the ratio of the two methods' cubic forces in one shaken supercell.", "The conductivity is the lattice's alone, with three-phonon, four-phonon and natural isotope scattering, and is a mean over directions unless one is named. Relaxation times were summed over a mesh of 3,703 wavevectors, except in the three lowest branches, which our own script summed over 6,000 distinct ones that crowd towards Γ. There the three- and four-phonon rates are interpolated, with the three-phonon ones near Γ calculated on meshes two and four times as fine. For longer waves than were calculated, both are taken to fall as the square of the frequency. What the full solution of the Boltzmann equation adds to the relaxation times' result was taken from a mesh of 1,125 wavevectors, and the tunnelling between branches was added."], "known_error": "This method missed our pass mark against measurements at 300 K. For 11 impurities that give few free carriers, r²SCAN's added thermal resistivity is typically off by a factor of 1.6, either way, where the mark was 1.5. The worst three are off by 2.5 to 3, and the conductivity itself typically by 22%. Of 21 pairs of their samples that differ clearly, 15 are in the right order. A twelfth impurity gave no result. It's much worse for dopants that give free carriers. For five in Si, 3C-SiC and GaN, the measured added resistivity is typically four times r²SCAN's, and can be far more, probably because the carriers' own scattering is left out. So these values aren't those of a crystal with that many free carriers. The change in the force constants is cut off beyond the nearest atoms, in every method alike. Against r²SCAN's own forces for a frozen sound wave, on ten dopants, that put the bonds' part of the scattering off by about 10% in the middle of the acoustic band, and by a typical factor of 1.5 (2.7 at worst) at the lowest frequencies tested, either way. Against published calculations of 12 defects, r²SCAN's added resistivity is within 40% for nine. For three shallow dopants it's about two to four times smaller than theirs, which we haven't explained."}, "results": {"r²SCAN": {"mean_conductivity_at_300_K_without_free_carriers_W_per_m_K": {"pure": 412, "1e17 per cm³": 408, "1e18 per cm³": 384, "1e19 per cm³": 298, "1e20 per cm³": 151, "1e21 per cm³": 47.8}, "defects_per_cm3_that_lower_it_by": {"a tenth": 1.7e+18, "half": 4.3e+19}, "with_1e20_defects_per_cm3": {"fall_at_300_K_percent": 63, "added_thermal_resistivity_at_300_K_m_K_per_kW": 4.2, "conductivity_at_300_K_with_part_of_the_scattering_W_per_m_K": {"the change of mass alone": 362, "the change of the bonds alone": 155}, "other_conductivities_W_per_m_K": {"across c, at 300 K": {"pure": 438, "with_defects": 154}, "along c, at 300 K": {"pure": 360, "with_defects": 143}, "at 200 K": {"pure": 898, "with_defects": 231}, "at 400 K": {"pure": 260, "with_defects": 115}, "at 600 K": {"pure": 150, "with_defects": 81.3}, "with boundaries that limit free paths to 20 nm, at 300 K": {"pure": 32.1, "with_defects": 23.8}, "with boundaries that limit free paths to 100 nm, at 300 K": {"pure": 93.8, "with_defects": 48.5}, "with boundaries that limit free paths to 1000 nm, at 300 K": {"pure": 233, "with_defects": 79.4}}, "below_which_half_of_the_heat_is_carried_by_relaxation_times_at_300_K": {"frequency_THz": {"pure": 5.1}, "free_path_nm": {"pure": 700}}, "mean_scattering_rates_of_phonons_at_300_K_per_ns": {"2 THz": {"by_the_defects": 1.2, "by_their_mass_alone": 0.011, "by_their_bonds_alone": 1.0, "in_the_pure_crystal": 1.9}, "3 THz": {"by_the_defects": 10, "by_their_mass_alone": 0.062, "by_their_bonds_alone": 7.2, "in_the_pure_crystal": 6.6}, "4 THz": {"by_the_defects": 160, "by_their_mass_alone": 0.22, "by_their_bonds_alone": 50, "in_the_pure_crystal": 6.6}, "6 THz": {"by_the_defects": 120, "by_their_mass_alone": 1.7, "by_their_bonds_alone": 250, "in_the_pure_crystal": 22}, "8 THz": {"by_the_defects": 110, "by_their_mass_alone": 14, "by_their_bonds_alone": 120, "in_the_pure_crystal": 30}, "12 THz": {"by_the_defects": 110, "by_their_mass_alone": 18, "by_their_bonds_alone": 100, "in_the_pure_crystal": 100}}}, "lowest_resonance": {"frequency_THz": 4.5}, "the_guest's_neighbours": [{"to": "4 C", "distance_Å": 2.34, "stretching_constant_eV_per_Å2": 6.1}], "Si's_neighbours_in_the_pure_crystal": [{"to": "4 C", "distance_Å": 1.88, "stretching_constant_eV_per_Å2": 10.2}], "principal_stiffnesses_against_moving_that_atom_alone_eV_per_Å2": {"K": [9.7, 9.7, 10.2], "Si in the pure crystal": [25.7, 26.7, 26.7]}}, "HSE06": {"mean_conductivity_at_300_K_without_free_carriers_W_per_m_K": {"pure": 454, "1e17 per cm³": 449, "1e18 per cm³": 418, "1e19 per cm³": 319, "1e20 per cm³": 157, "1e21 per cm³": 49.4}, "defects_per_cm3_that_lower_it_by": {"a tenth": 1.4e+18, "half": 3.8e+19}, "with_1e20_defects_per_cm3": {"fall_at_300_K_percent": 65, "added_thermal_resistivity_at_300_K_m_K_per_kW": 4.2, "conductivity_at_300_K_with_part_of_the_scattering_W_per_m_K": {"the change of mass alone": 396, "the change of the bonds alone": 162}, "other_conductivities_W_per_m_K": {"across c, at 300 K": {"pure": 482, "with_defects": 161}, "along c, at 300 K": {"pure": 396, "with_defects": 149}, "at 200 K": {"pure": 973, "with_defects": 238}, "at 400 K": {"pure": 287, "with_defects": 121}, "at 600 K": {"pure": 165, "with_defects": 86.1}, "with boundaries that limit free paths to 20 nm, at 300 K": {"pure": 33.0, "with_defects": 24.4}, "with boundaries that limit free paths to 100 nm, at 300 K": {"pure": 98.2, "with_defects": 50.0}, "with boundaries that limit free paths to 1000 nm, at 300 K": {"pure": 251, "with_defects": 81.9}}, "below_which_half_of_the_heat_is_carried_by_relaxation_times_at_300_K": {"frequency_THz": {"pure": 5.1}, "free_path_nm": {"pure": 820}}, "mean_scattering_rates_of_phonons_at_300_K_per_ns": {"2 THz": {"by_the_defects": 1.2, "by_their_mass_alone": 0.011, "by_their_bonds_alone": 1.1, "in_the_pure_crystal": 1.8}, "3 THz": {"by_the_defects": 10, "by_their_mass_alone": 0.062, "by_their_bonds_alone": 7.3, "in_the_pure_crystal": 6.0}, "4 THz": {"by_the_defects": 180, "by_their_mass_alone": 0.22, "by_their_bonds_alone": 53, "in_the_pure_crystal": 5.9}, "6 THz": {"by_the_defects": 110, "by_their_mass_alone": 1.7, "by_their_bonds_alone": 240, "in_the_pure_crystal": 20}, "8 THz": {"by_the_defects": 120, "by_their_mass_alone": 14, "by_their_bonds_alone": 130, "in_the_pure_crystal": 30}, "12 THz": {"by_the_defects": 110, "by_their_mass_alone": 17, "by_their_bonds_alone": 110, "in_the_pure_crystal": 91}}}, "lowest_resonance": {"frequency_THz": 4.5}, "the_guest's_neighbours": [{"to": "4 C", "distance_Å": 2.32, "stretching_constant_eV_per_Å2": 6.3}], "Si's_neighbours_in_the_pure_crystal": [{"to": "4 C", "distance_Å": 1.88, "stretching_constant_eV_per_Å2": 10.7}], "principal_stiffnesses_against_moving_that_atom_alone_eV_per_Å2": {"K": [9.6, 9.6, 10.1], "Si in the pure crystal": [26.3, 27.4, 27.4]}}, "PBEsol": {"mean_conductivity_at_300_K_without_free_carriers_W_per_m_K": {"pure": 415, "1e17 per cm³": 410, "1e18 per cm³": 376, "1e19 per cm³": 265, "1e20 per cm³": 114, "1e21 per cm³": 32.5}, "defects_per_cm3_that_lower_it_by": {"a tenth": 1.1e+18, "half": 2.3e+19}, "with_1e20_defects_per_cm3": {"fall_at_300_K_percent": 73, "added_thermal_resistivity_at_300_K_m_K_per_kW": 6.4, "conductivity_at_300_K_with_part_of_the_scattering_W_per_m_K": {"the change of mass alone": 365, "the change of the bonds alone": 116}, "other_conductivities_W_per_m_K": {"across c, at 300 K": {"pure": 440, "with_defects": 114}, "along c, at 300 K": {"pure": 363, "with_defects": 113}, "at 200 K": {"pure": 888, "with_defects": 161}, "at 400 K": {"pure": 262, "with_defects": 91.4}, "at 600 K": {"pure": 151, "with_defects": 67.9}, "with boundaries that limit free paths to 20 nm, at 300 K": {"pure": 31.6, "with_defects": 22.2}, "with boundaries that limit free paths to 100 nm, at 300 K": {"pure": 92.0, "with_defects": 42.4}, "with boundaries that limit free paths to 1000 nm, at 300 K": {"pure": 230, "with_defects": 63.5}}, "below_which_half_of_the_heat_is_carried_by_relaxation_times_at_300_K": {"frequency_THz": {"pure": 4.9}, "free_path_nm": {"pure": 850}}, "mean_scattering_rates_of_phonons_at_300_K_per_ns": {"2 THz": {"by_the_defects": 4.0, "by_their_mass_alone": 0.013, "by_their_bonds_alone": 3.4, "in_the_pure_crystal": 2.2}, "3 THz": {"by_the_defects": 200, "by_their_mass_alone": 0.073, "by_their_bonds_alone": 61, "in_the_pure_crystal": 6.0}, "4 THz": {"by_the_defects": 200, "by_their_mass_alone": 0.26, "by_their_bonds_alone": 180, "in_the_pure_crystal": 5.8}, "6 THz": {"by_the_defects": 96, "by_their_mass_alone": 2.2, "by_their_bonds_alone": 170, "in_the_pure_crystal": 23}, "8 THz": {"by_the_defects": 150, "by_their_mass_alone": 17, "by_their_bonds_alone": 160, "in_the_pure_crystal": 35}, "12 THz": {"by_the_defects": 120, "by_their_mass_alone": 16, "by_their_bonds_alone": 110, "in_the_pure_crystal": 100}}}, "lowest_resonance": {"frequency_THz": 3.2}, "the_guest's_neighbours": [{"to": "2 C", "distance_Å": 2.33, "stretching_constant_eV_per_Å2": 5.9}, {"to": "1 C", "distance_Å": 2.33, "stretching_constant_eV_per_Å2": 5.4}, {"to": "1 C", "distance_Å": 2.38, "stretching_constant_eV_per_Å2": 5.0}], "Si's_neighbours_in_the_pure_crystal": [{"to": "4 C", "distance_Å": 1.89, "stretching_constant_eV_per_Å2": 10.3}], "principal_stiffnesses_against_moving_that_atom_alone_eV_per_Å2": {"K": [7.6, 9.2, 10.0], "Si in the pure crystal": [24.6, 25.6, 25.6]}}}, "agreement": "At 300 K, 1e20 of these defects per cm³ lower the mean conductivity by 63% in r²SCAN, 65% in HSE06 and 73% in PBEsol. So the methods roughly agree on the added resistivity, whose largest value is 1.53 times the smallest. Beside that of the Si that it replaces, the guest's mean stiffness is 63% lower in r²SCAN, 64% lower in HSE06 and 65% lower in PBEsol. In every method the change of the bonds alone scatters more than that of mass. The lowest resonance is at 4.5 THz in r²SCAN, 4.5 THz in HSE06 and 3.2 THz in PBEsol.", "structure": {"host": {"cell_in_Å": {"r²SCAN": {"a": 3.076, "c": 10.071}, "HSE06": {"a": 3.069, "c": 10.048}, "PBEsol": {"a": 3.079, "c": 10.08}}, "sites_in_r²SCAN": [["Si", "2a", 0.0, 0.0, 0.0], ["Si", "2b", 0.3333, 0.6667, 0.25], ["C", "2a", 0.0, 0.0, 0.1874], ["C", "2b", 0.3333, 0.6667, 0.4381]], "starting_structure": "a calculated one from the Alexandria database"}, "the_guest's_place_in_r²SCAN_as_fractions_of_the_cell": [0.998, 0.999, 0.001], "nearby_atoms_in_r²SCAN_in_Å_from_the_guest_with_x_along_a_and_y_in_the_plane_of_a_and_b": [["K", 0.0, 0.0, 0.0], ["C", 0.0, 0.0, 2.34], ["C", 1.91, 1.1, -0.78], ["C", -1.9, 1.11, -0.79], ["C", 0.0, -2.2, -0.79], ["C", 0.0, 0.0, -3.09], ["Si", -1.56, 2.74, -0.01], ["Si", 1.59, -2.72, -0.01], ["Si", 3.15, -0.01, -0.01], ["Si", 1.57, 2.74, -0.01], ["Si", -3.15, 0.0, -0.01], ["Si", -1.58, -2.72, -0.01], ["Si", -1.58, -0.91, 2.58], ["Si", 0.01, 1.83, 2.58], ["Si", 1.59, -0.91, 2.58], ["Si", 1.6, 0.92, -2.6], ["Si", -1.59, 0.92, -2.6], ["Si", 0.0, -1.84, -2.6]]}, "notes": {"on all the methods": ["These values are for this defect alone, spread at random, with no clusters or precipitates. The higher concentrations may be far more than the crystal can dissolve.", "A charged defect comes with free carriers or with other defects that balance its charge, and their own scattering is left out, as is any heat that carriers conduct. For a shallow dopant, the free carriers can scatter more than the dopant does.", "The charge's pull on the ions is included only within the supercell. In 16 tests in r²SCAN, carrying it on to 11 Å by Coulomb's law typically raised the added resistivity by about 10% (from −4 to +21%), so it's probably a little low here, unless other charges screen that pull. The rates at the lowest frequencies typically rose by half, and at most nearly threefold, while some others fell. In 56 more tests it moved the lowest resonance by over 10% in about a tenth, and at most by a factor of two.", "Scattering by the defect's spin, or by its hopping between equivalent distortions, is left out.", "Spin–orbit coupling is left out.", "In r²SCAN, the added resistivity at 1e20 per cm³ changes by 3.5% without the finest mesh of wavevectors, by relaxation times, and by 0.35% if the second neighbours' own force constants come from the strain alone.", "In the small supercell, one k-point leaves a force of up to 0.10 eV/Å in r²SCAN on the structure that was relaxed with several. So the defect feels its periodic images strongly there, and the other methods' differences from r²SCAN are less sure.", "The pure crystal's own force constants and scattering rates were calculated once beforehand, in 392 core-hours, which the runs below leave out.", "VASP prints its BRMIX warning once in a charged cell's first, rough run, since that starts from neutral atoms' density. That one is harmless."], "on PBEsol": ["Left free, it lost some of the symmetry of r²SCAN's structure in the small supercell, but gained only 42 meV by that. The single k-point lacks that symmetry too and is the likely cause, so it was relaxed again with the symmetry held, and that is the structure used. "]}, "run_times": ["r²SCAN relaxation in VASP, 3 runs (72 to 256 atoms): 890 to 3,706 s each on 32 vCPUs (AMD EPYC, Intel Xeon).", "r²SCAN relaxation in VASP (72 atoms): 85 s on 16 vCPUs (AMD EPYC).", "r²SCAN force constants in VASP, 2 runs (72 atoms): 820 to 2,459 s each on 16 vCPUs (AMD EPYC, Intel Xeon).", "the change in the force constants, and the supercell's stability, 4 runs: 1 to 2 s each on 4 vCPUs (AMD EPYC).", "r²SCAN force constants in VASP, 6 runs (256 atoms): 2,762 to 6,599 s each on 32 vCPUs (AMD EPYC, Intel Xeon).", "the T-matrix, and the Boltzmann equation in phono3py, 3 runs: 245 to 360 s each on 16 vCPUs (AMD EPYC, Intel Xeon).", "the scattering's phase shifts, for any resonances, 3 runs: 74 to 93 s each on 16 vCPUs (Intel Xeon).", "HSE06 relaxation in VASP (72 atoms): 586 s on 16 vCPUs (AMD EPYC).", "HSE06 single point, with the orbitals' phases, in VASP (72 atoms): 374 s on 16 vCPUs (AMD EPYC).", "HSE06 force constants in VASP, 3 runs (72 atoms): 1,812 to 2,102 s each on 16 vCPUs (AMD EPYC).", "PBEsol relaxation in VASP, 2 runs (72 atoms): 252 to 347 s each on 16 vCPUs (AMD EPYC, Intel Xeon).", "PBEsol force constants in VASP, 2 runs (72 atoms): 682 to 2,507 s each on 16 vCPUs (AMD EPYC, Intel Xeon)."]}